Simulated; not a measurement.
{"formula": "Mn(HSO4)2", "space_group": "P2_1/c", "property": "refractive index and optical absorption", "method": {"name": "r²SCAN+U by independent particles, moved to HSE06's gap, without excitons, local fields, phonons or spin–orbit coupling", "program": "dft", "known_error": "We have no test on magnets, and in our tests on 54 other crystals with direct gaps over 1.2 eV, it missed the refractive index measured below the gap by 3% on average."}, "notes": ["In a magnet one shift for all transitions is crude, and those within an ion's own shell, which colour many such crystals, are missing.", "The onsets share the error of HSE06's gap. We have no test on such salts of divalent manganese, and in our tests on ten ionic halides without moments, to which it gave 4 to 6 eV, HSE06 was 1.1 to 2.6 eV narrower than the measured band gap.", "The remaining notes are on the crystal's structure and ground state.", "In our tests on oxides of divalent Mn or Ni, the gap in r²SCAN with a U was mostly too narrow, by up to 1.8 eV.", "r²SCAN+U can choose the wrong magnetic order, or give one to a crystal that really has none."], "values": {"refractive_index_at_long_wavelengths": 1.57, "electronic_permittivity": 2.45, "refractive_index_at_589_nm": 1.58, "refractive_index_at_589_nm_by_polarisation": {"at 8° from c": 1.56, "along b": 1.58, "nearly perpendicular to the bc plane": 1.59}, "birefringence_at_long_wavelengths": 0.035, "birefringence_at_589_nm": 0.036, "abbe_number": 75, "onset_of_direct_absorption_at_1_per_μm_eV": 6.75, "onset_above_band_gap_eV": 0.39, "onset_of_direct_absorption_at_10_per_μm_eV": 8.15, "direct_absorption_at_589_nm_per_μm": 0, "efficiency_of_an_ideal_solar_cell_0.5_μm_thick_by_direct_absorption_percent": 0.0}, "structure": {"cell": {"a": 5.043, "b": 8.433, "c": 8.273, "beta": 116.54}, "sites": [["Mn", "2a", 0, 0, 0], ["H", "4e", 0.4341, 0.0166, 0.6514], ["S", "4e", 0.3367, 0.6788, 0.2751], ["O", "4e", 0.0841, 0.6254, 0.3008], ["O", "4e", 0.3055, 0.6549, 0.7171], ["O", "4e", 0.3342, 0.5871, 0.1104], ["O", "4e", 0.38, 0.1507, 0.0682]], "relaxed_in": "r²SCAN+U (U = 1.7 eV on Mn)", "starting_structure": "a calculated one from the Materials Project"}, "ground_state": {"method": "r²SCAN+U", "program": "dft", "energy_above_hull_meV_per_atom": 0, "magnetic_order": "antiferromagnetic"}, "notes_on_the_results": {"notes": ["Every transition is moved up by 1.12 eV, which makes the least direct gap 6.51 eV, as in HSE06. The band gap in HSE06 is 6.36 eV, and without phonons nothing is absorbed between the two.", "The transition across r²SCAN+U's least direct gap, at Γ, is forbidden or nearly so: its Kane energy 2|p|²/m is under 0.01 eV. The first transition at that point whose mean Kane energy is 1 eV or more lies 2.86 eV higher.", "Some polarisation reaches 1 per μm at 6.73 eV, and at 6.87 eV all of them do, a spread of 0.14 eV. The first polarisation lies nearly perpendicular to the ab plane and the last at 11° from a, 72° apart. In between, the strongest absorption falls back to 1.7 per μm, at 6.81 eV.", "Up to 14 eV, the mean ε₂, smoothed, has peaks of 0.69 at 8.3 eV and 2.9 at 11.8 eV."]}, "run_times": {"this_property": ["HSE06 single point with band energies (26 atoms, 20 k-points, bands at 7 k-points, spin-polarised): 64 s on 16 vCPUs (AMD EPYC).", "r²SCAN+U single point with independent-particle optics, 2 runs (26 atoms, 144 k-points, spin-polarised): 81 s (1 k-point for the optics, 57 empty bands) and 21 min (81 empty bands) on 16 vCPUs (AMD EPYC).", "Together these used 6.3 vCPU-hours."]}}